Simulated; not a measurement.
{"formula": "CaAu2Ga", "space_group": "Pnma", "property": "relaxed structure and formation energy", "method": {"name": "r²SCAN", "program": "our DFT code", "known_error": "On alloys and other crystals with few anions or none in our tests, it missed measured formation enthalpies by 0.05 eV per atom and volumes by 1.5% on average. Its competing phases and elements may have used any of our builds. Put on one zero, their energies agreed within 0.13 meV per atom in nine of ten, but about one magnetic run in fifty ended in another state."}, "notes": ["A learned potential took the relaxation's first steps, and DFT finished it. No distortion of lower symmetry was looked for, except any that an order of spins or orbitals brings, so the crystal may be unstable against one.", "The values with spin–orbit coupling rest on a further run, with no atom moved. All the others leave it out. In our tests on six compounds, our DFT code and VASP differed by 0.01 eV per atom on average in the coupling's effect on the formation energy.", "The hull is built from a list of measured and predicted phases of these elements, in the same method. Most of those were relaxed by a learned potential and then loosely by DFT, which in a few left the potential's cell as it was.", "In our tests the cohesive energies of 22 transition metals missed by 0.4 eV per atom on average, and a compound carries its elements' errors in proportion.", "The states at the Fermi level are averaged over about 0.1 eV.", "The formation energy is relative to fcc Ca, fcc Au and α-Ga."], "values": {"formation_energy_eV_per_atom": -0.683, "energy_above_hull_meV_per_atom": 0, "cohesive_energy_eV_per_atom": 3.62, "band_gap_eV": 0.0, "states_at_fermi_level_per_eV_per_atom": 0.27, "unenhanced_sommerfeld_coefficient_mJ_per_K2_per_mol_of_atoms": 0.64, "density_g_per_cm3": 10.29, "volume_Å3_per_atom": 20.32, "magnetic_order": "none", "formation_energy_with_spin_orbit_eV_per_atom": -0.695, "band_gap_with_spin_orbit_eV": 0.0, "states_at_fermi_level_with_spin_orbit_per_eV_per_atom": 0.26, "dimensions_of_bonding": 3, "is_polar": false, "nearest_neighbours_Å": {"Au–Ga": 2.58, "Ca–Au": 3.13}, "neighbours": {"Ca": "8 Au at 3.13 to 3.24 Å and 3 Ga (1 at 3.13, 1 at 3.17 and 1 at 3.21 Å)", "Au": "3 Ga (1 at 2.58, 1 at 2.61 and 1 at 2.79 Å), 4 Au (1 at 2.85, 1 at 3.08 and 2 at 3.21 Å) and 4 Ca at 3.13 to 3.24 Å", "Ga": "6 Au (2 at 2.58, 2 at 2.61 and 2 at 2.79 Å) and 3 Ca (1 at 3.13, 1 at 3.17 and 1 at 3.21 Å)"}, "shortest_distances_of_other_pairs_Å": {"Ca–Ca": 4.0}, "lowest_mixture_of_other_formulas": [{"formula": "CaAu3Ga", "space_group": "Pa-3", "share_of_atoms": 0.625, "formation_energy_eV_per_atom": -0.614, "structure_is_from": "the Materials Project"}, {"formula": "CaAuGa", "space_group": "Imm2", "share_of_atoms": 0.375, "formation_energy_eV_per_atom": -0.776, "structure_is_by_analogy": true}], "energy_above_that_mixture_meV_per_atom": -8}, "structure": {"cell": {"a": 7.623, "b": 7.207, "c": 5.919}, "sites": [["Ca", "4c", 0.0245, 0.25, 0.1485], ["Au", "8d", 0.186, 0.0525, 0.5795], ["Ga", "4c", 0.3745, 0.25, 0.8586]], "relaxed_in": "r²SCAN", "before_relaxation": {"source": "a calculated one from the Open Quantum Materials Database", "space_group": "Pnma", "cell": {"a": 7.68, "b": 7.327, "c": 5.938}, "sites": [["Ca", "4c", 0.0247, 0.25, 0.1468], ["Au", "8d", 0.1875, 0.0522, 0.5815], ["Ga", "4c", 0.3769, 0.25, 0.8617]]}}, "notes_on_the_results": {"notes": ["The CaAuGa in the mixture lies 7 meV per atom below a measured form, which is in space group Pnma (COD 1510615).", "Another structure of this formula, one built by analogy with a form of MgAu₂Ga, in space group P6_3/mmc, lies 46 meV per atom above the crystal.", "The relaxed crystal is itself among the listed phases, one from OQMD.", "No lower state came from starting with parallel spins.", "It has no gap, as the valence and conduction bands overlap, by at least 0.66 eV.", "With spin–orbit coupling it has no gap, as the valence and conduction bands overlap by at least 0.51 eV. Without it there is none, as they overlap by at least 0.66 eV. The two overlaps come from different k-points, so a change in them needn't all be the coupling's."]}, "run_times": {"relaxation_and_ground_state": ["The learned potential PET-MAD, first guess at the structure, which DFT may not use (16 atoms): 17 s on 4 vCPUs (AMD EPYC).", "Our DFT code, r²SCAN single point, 2 runs (16 atoms): 26 s (120 k-points, light settings) and 28 s (36 k-points, spin-polarised) on 4 vCPUs (Intel Xeon).", "Our DFT code, r²SCAN single point, 3 runs (16 atoms): from 11 s (120 k-points, spin-polarised, light settings) to 16 s (300 k-points) on 16 vCPUs, summing to 43 s.", "Our DFT code, r²SCAN relaxation (16 atoms, 120 k-points, 6 steps): 46 s on 16 vCPUs (Intel Xeon).", "Our DFT code, r²SCAN single point with band energies, 4 runs (16 atoms, 160 k-points): from 13 s (bands at 30 k-points) to 42 s (bands at 415 k-points) on 16 vCPUs, summing to 97 s.", "Our DFT code, r²SCAN single point with density of states (16 atoms, 64 k-points, 512-point k-mesh for the density of states): 18 s on 16 vCPUs (AMD EPYC).", "Our DFT code, r²SCAN+SOC single point with density of states (16 atoms, 64 k-points, 512-point k-mesh for the density of states): 70 s on 16 vCPUs (AMD EPYC).", "Our DFT code, r²SCAN+SOC single point with band energies (16 atoms, 64 k-points, bands at 13 k-points): 52 s on 16 vCPUs (Intel Xeon).", "Together these used 92 vCPU-minutes."]}}